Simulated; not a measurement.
{"formula": "CaMg2Bi2", "space_group": "P-3m1", "property": "relaxed structure and ground state", "method": {"name": "r²SCAN", "program": "VASP 6.6.1", "in_general": "The crystal is relaxed with density functional theory in VASP, a plane-wave PAW code, using r²SCAN, a meta-GGA functional, with spin. DFT starts from a learned potential's guess (PET-MAD or PET-OMat) where that lies near the starting structure, and from the starting structure too where the guess goes far. A few collinear magnetic orders are tried wherever a moment survives, and the relaxation keeps the starting symmetry unless such an order lowers it. All this is at 0 K, for perfectly ordered crystals, without zero-point energy, spin–orbit coupling, a Hubbard U or long-range dispersion forces. VASP gives the energies, forces and stresses, and our own optimiser moves the atoms and the cell, with the stress corrected for the finite cutoff.", "caveats": ["Spin–orbit coupling, which is left out, may narrow or close this gap. In our tests on 266 insulators with bismuth, pooled over methods from PBE and r²SCAN to hybrids and G₀W₀, it took 0.45 eV off the gap in the median, and up to 1.7."]}, "values": {"volume_Å3_per_atom": 30.02, "density_g_per_cm3": 5.6, "formation_energy_eV_per_atom": -0.706, "cohesive_energy_eV_per_atom": 2.72, "band_gap_eV": 1.1, "least_direct_gap_eV": 1.14, "magnetic_order": "none"}, "structure": {"cell": {"a": 4.746, "c": 7.694}, "sites": [["Ca", "1a", 0, 0, 0], ["Mg", "2d", "1/3", "2/3", 0.3716], ["Bi", "2d", "1/3", "2/3", 0.7579]], "relaxed_in": "r²SCAN", "starting_structure": "a measured one from the Crystallography Open Database", "before_relaxation": {"space_group": "P-3m1", "cell": {"a": 4.724, "c": 7.651}, "sites": [["Ca", "1a", 0, 0, 0], ["Mg", "2d", "1/3", "2/3", 0.3699], ["Bi", "2d", "1/3", "2/3", 0.7587]]}}, "measured": ["Measured at 173 K: a = 4.724 Å and c = 7.651 Å (May et al., Inorganic Chemistry, 2011; COD 4326718). The relaxed volume is 1.5% larger. In the measured cell, the relaxed fractional coordinates put every atom within 0.02 Å of its measured place."], "notes_on_the_results": {"notes": ["Relaxed CaMg₂Bi₂: space group P-3m1, 5 atoms in the primitive cell, 30.02 Å³ per atom, 5.60 g/cm³", "Neighbours: Ca has 6 Bi at 3.31 Å [octahedron]. Mg has 4 Bi (3 at 2.92 and 1 at 2.97 Å) and 3 Mg at 3.38 Å. Bi has 4 Mg (3 at 2.92 and 1 at 2.97 Å) and 3 Ca at 3.31 Å. The shortest Ca–Mg distance is 3.96 Å.", "Formation energy: −0.706 eV per atom, from fcc Ca (space group Fm-3m), hcp Mg (space group P6_3/mmc) and rhombohedral Bi (space group R-3m).", "Magnetism: no moments survive from a start with parallel spins.", "Band gap (r²SCAN): 1.10 eV, indirect, from Γ to M. The least direct gap is 1.14 eV, at Γ. Spin–orbit coupling, which is left out, may narrow or close this gap. In our tests on 266 insulators with bismuth, pooled over methods from PBE and r²SCAN to hybrids and G₀W₀, it took 0.45 eV off the gap in the median, and up to 1.7."]}, "run_times": {"this_calculation": ["VASP, r²SCAN single point, 2 runs (5 atoms): 55 s (36 k-points, spin-polarised, light settings) and 86 s (196 k-points) on 4 vCPUs (AMD EPYC).", "The learned potential PET-OMat, finite-difference Hessian to precondition DFT's relaxation (5 atoms): 8 s on 4 vCPUs (AMD EPYC).", "VASP, r²SCAN relaxation (5 atoms, 36 k-points, 3 steps): 1.9 min on 4 vCPUs (AMD EPYC).", "VASP, r²SCAN single point with band energies (5 atoms, 75 k-points, bands at 93 k-points): 2.9 min on 4 vCPUs (AMD EPYC).", "Together these used 29 vCPU-minutes."]}}